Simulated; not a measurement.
{"formula": "Al(TeO3)F", "space_group": "P2_1/c", "property": "spin–orbit splittings at the band edges", "method": {"name": "r²SCAN with spin–orbit coupling", "program": "dft", "known_error": "In our tests on 11 semiconductors with no atom heavier than tellurium, r²SCAN's split-off energies were typically 5% under the measured ones (in Carrier and Wei, arXiv:cond-mat/0403409), while its gaps are usually too narrow, and its spin splittings have had only one test against measurement (Sakano et al., arXiv:1205.3005)."}, "notes": ["The bands, and so the gap, were made self-consistent with spin–orbit coupling, with no atom moved.", "The crystal has an inversion, which with time reversal keeps every level twofold, so no band's spins are split.", "Coordinates of k are in the reciprocal axes of the conventional cell.", "The remaining notes are on the crystal's structure and ground state.", "The gap in r²SCAN is typically 20 to 30% too narrow, by our tests.", "With spin–orbit coupling a gap in r²SCAN is usually too narrow, so it needn't be nearer the real one than the gap without."], "values": {"r²SCAN_gap_without_the_coupling_eV": 4.61, "r²SCAN_gap_with_the_coupling_eV": 4.5, "valence_top_at": "near k = (0, 0.44, 0)", "conduction_bottom_at": "zone-boundary point k = (0, 0.5, 0.5)", "valence_spin_splitting_meV": 0, "valence_spin_splitting_coefficient_α_eV_Å": 0, "conduction_spin_splitting_meV": 0, "conduction_spin_splitting_coefficient_α_eV_Å": 0}, "structure": {"cell": {"a": 5.051, "b": 4.874, "c": 12.365, "beta": 106.39}, "sites": [["Al", "4e", 0.1043, 0.2466, 0.0669], ["Te", "4e", 0.3225, 0.1925, 0.8316], ["O", "4e", 0.0752, 0.0758, 0.696], ["O", "4e", 0.1102, 0.0627, 0.9296], ["O", "4e", 0.4507, 0.1245, 0.1504], ["F", "4e", 0.226, 0.5596, 0.0105]], "relaxed_in": "r²SCAN", "starting_structure": "a guess, made by putting other elements into another crystal's structure, and relaxing or resizing it with learned potentials"}, "ground_state": {"method": "r²SCAN", "program": "dft", "energy_above_hull_meV_per_atom": 0, "magnetic_order": "none"}, "notes_on_the_results": {"notes": ["Without the coupling, neither edge is a threefold level that lies clear of the other bands, so no split-off energy is given."]}, "run_times": {"this_property": ["r²SCAN+SOC single point with band energies (24 atoms, 32 k-points, with a search for the band edges over many further k-points): 16 s on 16 vCPUs (AMD EPYC)."]}}